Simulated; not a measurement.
{"formula": "Zr3Au4Zn4", "space_group": "Immm", "property": "Mössbauer parameters", "of": {"nucleus": "197Au"}, "method": {"name": "r²SCAN", "program": "dft", "known_error": "Those of linear gold(I) were 11 to 38% too small, and those of square-planar gold(III) up to 1.9 mm/s off, most of all where the measured one is near zero."}, "notes": ["Spin–orbit coupling is left out, which can move the gradients at and beside Au. In our tests it moved some heavy elements' by next to nothing, and Bi's in Bi₂Se₃ by over half.", "The line was fitted to shifts from −1.47 to +2.45 mm/s, so one outside that range may be further off."], "structure": {"cell": {"a": 3.027, "b": 4.466, "c": 28.397}, "sites": [["Zr", "2a", 0, 0, 0], ["Zr", "4j", 0.5, 0, 0.36], ["Au", "4i", 0, 0, 0.4513], ["Au", "4j", 0.5, 0, 0.1852], ["Zn", "4i", 0, 0, 0.2644], ["Zn", "4j", 0.5, 0, 0.0935]], "relaxed_in": "r²SCAN", "starting_structure": "a calculated one from the Alexandria database"}, "values": {"sites": {"Au1": {"isomer_shift_mm_per_s": null, "quadrupole_splitting_mm_per_s": 3.14, "Vzz_1e21_V_per_m2": 29.3, "asymmetry": 0.23, "Vzz_axis": "along a"}, "Au2": {"isomer_shift_mm_per_s": null, "quadrupole_splitting_mm_per_s": 2.19, "Vzz_1e21_V_per_m2": 20.6, "asymmetry": 0.08, "Vzz_axis": "along a"}}}, "ground_state": {"method": "r²SCAN", "program": "dft", "energy_above_hull_meV_per_atom": 29, "magnetic_order": "none"}, "notes_on_the_results": {"notes": ["The parameters are for atoms at rest. Velocities are for the γ ray of 77.3 keV. The splitting has the sign of eQVzz, for the ground level's tabulated quadrupole moment Q of +547 mb (Stone, IAEA, INDC(NDS)-0833, 2021). A site's number counts its element's sites in the structure's order.", "At Au1 the isomer shift comes out as +4.14 mm/s.", "At Au2 the isomer shift comes out as +4.01 mm/s.", "By Löwdin's projections in the DFT code, Au1's d orbitals hold 9.60 electrons, and dxy + dx²−y² − (dxz + dyz)/2 − dz² is −0.05, with z along the axis of Vzz; Au2's d orbitals hold 9.65 electrons, and dxy + dx²−y² − (dxz + dyz)/2 − dz² is −0.04, with z along the axis of Vzz. These counts move charge from anions to cations, so they compare only between sites with like neighbours, and to about 0.03 electron. A positive imbalance makes Vzz more positive, but uneven p orbitals, which aren't counted, often outweigh it.", "The isomer shift is against a source in Pt, from the density at the nucleus by a straight line that is fitted to the measured shifts of 12 sites. It misses those by nearly a fifth of their range, so the shift isn't given as a value."]}, "run_times": {"this_property": ["r²SCAN single point with electric field gradients (11 atoms, 1,152 k-points): 88 s on 4 vCPUs (Intel Xeon).", "r²SCAN single point with electric field gradients on a coarser k-mesh as a check (11 atoms, 480 k-points): 59 s on 4 vCPUs (Intel Xeon).", "r²SCAN single point (11 atoms, 480 k-points): 61 s on 4 vCPUs (AMD EPYC).", "Together these used 14 vCPU-minutes."]}}